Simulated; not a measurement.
{"formula": "LaPt3", "space_group": "R-3m", "property": "plasma frequency and Fermi velocity", "method": {"name": "r²SCAN", "program": "The DFT code and BoltzTraP2 26.3.1", "known_error": "In our tests on 28 metals, its plasma frequencies missed the measured ones by 13% in the median and were mostly too high, most of all in the magnets Fe and FeSn, at 1.7 and 2.6 times the measured."}, "notes": ["BoltzTraP2 interpolated the bands from 663 irreducible k-points. The sums over the Fermi surface are at 300 K, without spin–orbit coupling. The plasma frequency is Drude's, unscreened. All electrons are taken to have one mean free path λ, which isn't calculated. Correlations that make electrons heavier are left out."], "values": {"plasma_frequency_eV": 2.72, "rms_fermi_velocity_1e5_m_per_s": 2.57, "resistivity_times_mean_free_path_1e-16_ohm_m2": 19.0, "lowest_plasma_frequency_eV": 2.17, "highest_plasma_frequency_eV": 2.95, "resistivity_times_mean_free_path_along_best_axis_1e-16_ohm_m2": 16.3, "resistivity_times_mean_free_path_along_worst_axis_1e-16_ohm_m2": 28.7}, "structure": {"cell": {"a": 5.462, "c": 26.929}, "sites": [["La", "3a", 0, 0, 0], ["La", "6c", 0, 0, 0.1394], ["Pt", "3b", 0, 0, 0.5], ["Pt", "6c", 0, 0, 0.3325], ["Pt", "18h", 0.1654, 0.8346, 0.2494]], "relaxed_in": "r²SCAN", "starting_structure": "a calculated one from the Alexandria database"}, "ground_state": {"method": "r²SCAN", "program": "dft", "energy_above_hull_meV_per_atom": 8, "magnetic_order": "none"}, "notes_on_the_results": {"notes": ["The plasma frequency is 2.95 eV in the ab plane and 2.17 along c, with a root mean square of 2.72. On their own k-mesh, these sums have 0.83 states per eV and atom at the Fermi level.", "The resistivity times λ is 16.3 × 10⁻¹⁶ Ω m² in the ab plane and 28.7 along c, with a harmonic mean of 19.0."]}, "run_times": {"this_property": ["r²SCAN single point with band energies (12 atoms, 196 k-points, bands at 48 k-points): 28 s on 4 vCPUs (AMD EPYC).", "r²SCAN single point with band energies, 6 runs (12 atoms, 196 k-points): from 11 s (bands at 98 k-points) to 40 s (bands at 290 k-points) on 16 vCPUs, summing to 2.9 min.", "BoltzTraP2, band interpolation and Boltzmann transport, 4 runs (12 atoms, 9 bands): from 2 s (48 irreducible k-points) to 4 s (663 irreducible k-points) on 4 vCPUs (AMD EPYC), summing to 12 s.", "Together these used 49 vCPU-minutes."]}}